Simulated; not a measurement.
{"formula": "BiNbO4", "space_group": "P-1", "property": "point defect", "of": {"defect": "interstitial Bi"}, "method": {"name": "HSE06 supercell at one k-point, with the atoms held where r²SCAN left them after a search in PBEsol, and corrected for its size", "program": "VASP 6.6.1, with our DFT code for the band gap and the permittivities, and pydefect 0.10.1 for the correction", "known_error": "This sort of defect wasn't checked systematically, but donors' levels deeper than 0.1 eV were 0.3 eV from measured ones on average, and anion vacancies' 0.5 eV."}, "notes": ["Charges from +5 to +1 were calculated, in a supercell of 72 atoms whose images lie 9.7 Å apart. There, at one mean-value k-point, away from Γ, VASP relaxed 19 defect structures with PBEsol, and then, with r²SCAN, the best at each charge that the defect held. A relaxation stops, often at its first step in the second functional, once it is predicted to gain under 4 meV more in the first or 8 meV in the second, and that gain is counted. One that runs out of steps may have up to 50 meV left. The size correction (after Kumagai and Oba) uses a static permittivity of 23 to 68 by axis.", "Only its likeliest places were calculated, so a lower one may have been missed. Only the nearest neighbours are listed, so longer bonds may be left out.", "In such a compound of Bi and Nb, HSE06's gap may be too wide as well as too narrow, and the levels' depths err with it.", "The remaining notes are on the crystal's structure and ground state.", "A real form can lie above another if it is made at high pressure or temperature. DFT can also misrank two forms, as r²SCAN puts rutile above anatase, and hcp Co above bcc.", "With spin–orbit coupling a gap in r²SCAN is usually too narrow, so it needn't be nearer the real one than the gap without."], "caution": "Some of these results are doubtful; see the notes after them.", "values": {"host_band_gap_eV": 3.84, "stable_charges": null, "transition_levels": [{"charges": "+5/+3", "above_valence_band_eV": null, "below_conduction_band_eV": null}, {"charges": "+3/+1", "above_valence_band_eV": 2.86, "below_conduction_band_eV": 0.98}, {"charges": "+1/0", "above_valence_band_eV": null, "below_conduction_band_eV": null}]}, "structure": {"cell": {"a": 5.543, "b": 7.651, "c": 7.973, "alpha": 77.79, "beta": 89.74, "gamma": 92.86}, "sites": [["Bi", "2i", 0.2169, 0.1667, 0.1264], ["Bi", "2i", 0.2651, 0.1219, 0.6282], ["Nb", "2i", 0.255, 0.6747, 0.1779], ["Nb", "2i", 0.2768, 0.6554, 0.6783], ["O", "2i", 0.0386, 0.8442, 0.6472], ["O", "2i", 0.0626, 0.4534, 0.7177], ["O", "2i", 0.0586, 0.894, 0.1765], ["O", "2i", 0.2011, 0.6704, 0.9515], ["O", "2i", 0.3434, 0.6808, 0.4472], ["O", "2i", 0.4209, 0.448, 0.2286], ["O", "2i", 0.4599, 0.1701, 0.8612], ["O", "2i", 0.4943, 0.104, 0.3219]], "relaxed_in": "r²SCAN", "starting_structure": "a measured one from the Crystallography Open Database"}, "ground_state": {"method": "r²SCAN", "program": "our DFT code", "energy_above_hull_meV_per_atom": 8, "magnetic_order": "none"}, "notes_on_the_results": {"notes": ["VASP then ran HSE06 on five of the defect's structures and on the perfect cell, with the atoms held. Those are the states that were stable in r²SCAN or might become so, and the hybrid hasn't tested any other charge. The valence-band top is the perfect cell's highest level, moved by r²SCAN's step from its k-point to the true top, and the gap of 3.8 eV is HSE06's by our DFT code. These values leave out spin–orbit coupling, which narrows the ground state's gap by 0.11 eV.", "The study in r²SCAN has these doubts. At a charge of +5, but for the move of the valence-band top to HSE06's, holes are bound hardly more deeply than in the perfect crystal, if at all, and may lie on the host. So that charge isn't counted. Whether a charge more positive than +3 is stable isn't known, since that turns on an energy that this method can't give. No charge more negative than +1 was calculated. The defect may rearrange again to take more carriers, so which of those are stable isn't known. The hybrid ran only on its structures, so a level beside a charge of +5 and 0 isn't settled here either.", "As the Fermi level rises through the gap, the defect's charge seems to go from +5 to +3, then +1, then 0. (+5/+3) isn't settled, and came out 0.46 eV above the valence-band top and 3.39 eV below the conduction-band bottom. It takes more than one electron at once (negative U), and there the charge +4 lies 0.16 eV higher. (+3/+1) lies 2.86 eV above the valence-band top and 0.98 eV below the conduction-band bottom. It takes more than one electron at once (negative U), and there the charge +2 lies 0.33 eV higher. (+1/0) isn't settled: at a charge of 0, its electron might trap itself in so polar a crystal, and no distortion that would trap it was calculated. It isn't known whether the defect can turn negative.", "Counting from the valence-band top, the study from r²SCAN's energies, in the same gap, has (+5/+3) at 0.50 eV; (+3/+1) at 2.86 eV; (+1/0) not settled. Not all of that study's levels are settled.", "At a charge of +3, it has 6 O at 2.16 to 2.52 Å. At a charge of +1, it has 6 O at 2.31 to 2.77 Å, and one Bi atom has moved 1.2 Å away from it. At a charge of +5, it has 6 O at 2.04 to 2.15 Å.", "At a charge of +5 the correction for the cell's size is 2.2 eV. It takes the charge as a point, and hasn't been tested here at so high a charge, so what rests on that state is less sure than usual.", "The remaining notes are on the crystal's structure and ground state.", "The crystal lies 8 meV per atom above another structure of this formula, a measured one (COD 1532718) in space group Pnna.", "Without spin–orbit coupling, a wide gap in r²SCAN of an oxide of Bi is typically within about 10% of the measured edge of absorption."]}, "run_times": {"this_property": ["Our DFT code, r²SCAN single point (24 atoms, 30 k-points): 16 s on 4 vCPUs (AMD EPYC).", "Our DFT code, HSE06 single point with band energies (24 atoms, 18 k-points, bands at 1 k-point): 85 s on 16 vCPUs (AMD EPYC).", "Our DFT code, r²SCAN single point with band energies (24 atoms, 64 k-points, bands at 4 k-points): 11 s on 16 vCPUs (AMD EPYC).", "Our DFT code, r²SCAN DFPT Γ-point phonons, permittivity and Born charges with their ground state (24 atoms, 30 k-points, further k-points of its own for the field's response): 92 s on 16 vCPUs (AMD EPYC).", "pydefect, finite-size charge corrections, 30 runs: 2 to 4 s each on 4 vCPUs, summing to 76 s.", "Its runs, timed or not, include those on the perfect crystal, and the semilocal search for the defect's structures."]}}